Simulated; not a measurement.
{"material": "amorphous SiO₂/largely crystalline HfO₂ with an oxide layer of 75% Pm and 25% Ce", "family": "dipole layers between amorphous silica and largely crystalline hafnia", "design": {"dopant": "Ce", "codopant": "Pm", "share": 75}, "added_cations_1e14_per_cm2": {"Ce": 1.81, "Pm": 5.44}, "method": "Learned potentials made this structure. NEP89 quenched the two films, and PET-MAD relaxed them, and then, with every mass set to 25 u, melted the middle of the stack at 5000 K, held it at 3200 K for 4.5 ps, cooled it to 1400 K in 9 ps and then to 100 K, and relaxed it. r²SCAN in our DFT code at 500 eV (PAW, Γ point, dipole correction) then relaxed it for up to 12 steps, towards 0.12 eV/Å. Atoms tagged 0 stayed where the potentials put them, and those tagged 2 moved as one body. The undoped stacks' and crystalline oxides' values were calculated beforehand in our DFT code, with the same PAW files. A threshold shift is the vacuum step of a blank, which is the same stack with a layer of HfO₂, less this stack's. The learned potential is poor for open 4f shells, so it melted La in place of Pm, and only the DFT relaxation tells the two apart. There Pm is trivalent, with its 4f electrons held in the core, so their levels are left out of the gap.", "check_against_measurements": "This method missed its check: for six elements, differences between mean shifts were 0.32 V off, where 0.25 was allowed and predicting no change gives 0.44. That supports a large change's direction, and not its size. The other quantities are unchecked. No measured shift was compared for Ce. No measured shift was compared for Pm.", "limits": "There is no silicon channel, gate metal or fixed charge, and the layer was put at the interface by hand. The potentials have no explicit long-range electrostatics. PET-MAD's energies favour large dipoles more than r²SCAN's do, so it probably exaggerates differences between layers. The slab's free faces can set its gap. The melt's height is fixed by an assumed volume for each oxide, which the added thickness mostly repeats.", "note": "This is one small glass. Its step scatters from glass to glass by 0.6 to 1.2 V, depending on the layer, so only the mean of many is a prediction. A state's shares are as our DFT code divides it among the atoms, and another division would give other shares.", "caution": "Some of these results are doubtful; see the notes after them.", "zero_of_the_shifts": "The blank only adds HfO₂ to HfO₂, which should shift nothing, yet its vacuum step lies 0.26 ± 0.05 V from that of the stack with no layer, for an unknown cause. So the zero of these shifts is unsure by about that much, and those from the blank were mostly more negative than the measured ones.", "threshold_shift_of_all_cells_V": {"mean": -0.546, "standard_error": 0.064, "cells": 127, "mean_from_the_stack_with_no_layer": -0.279}, "r2SCAN": {"vacuum_step_hafnia_less_silica_eV": -0.819, "slab_gap_eV": 1.28, "highest_filled_state_shares": {"Si": 0.0, "O": 0.94, "Hf": 0.04, "Pm": 0.02, "Ce": 0.0}, "lowest_empty_state_shares": {"Si": 0.0, "O": 0.04, "Hf": 0.0, "Pm": 0.0, "Ce": 0.95}, "threshold_shift_V": -0.875, "largest_force_left_eV_per_angstrom": 0.51, "dopants": {"Ce": {"effective_coordination_number": 6.2, "oxygen_bond_angstrom": 2.29, "share_of_its_oxygens_on_Si": 0.36, "share_of_its_oxygens_on_Hf": 0.64}, "Pm": {"effective_coordination_number": 5.4, "oxygen_bond_angstrom": 2.358, "share_of_its_oxygens_on_Si": 0.46, "share_of_its_oxygens_on_Hf": 0.61}}, "Si_O_Si_bridges": 40, "oxygens_on_one_Si": 16, "O_O_bonds": 0}, "structure_from_the_learned_potentials": {"cell_angstrom": [10.5, 10.5, 30.0], "elements": "Si O O O O O Si O O O O O Si Si O Si O O O Si O O O Si O Si Si Si O O Si Si O Si Si Si O O O Si Si O Si O O Si O O O O O Si O Si O O O O Si O Si O Si O O O O O O O O O O O O O O O Hf Hf O O O O O Hf Hf Hf Hf O O O O O O O Hf O Hf Hf O Hf O Hf Hf O O O O O Hf O O O O O O Hf O O O Hf O O Hf Hf O Hf O O Hf O Hf Hf O Hf O O O O O O Hf Hf O Pm O Pm O Pm O Pm O O O O Ce Pm Pm O Ce O O O O", "tags": "110111110011111110000100100001110110001000001000001010101010001011100111111222121221212111212211212222212221112112122112121111122212212211122211111111111111111111111", "positions_angstrom": [[0.089, 3.09, 11.373], [4.455, 3.026, 14.971], [5.498, 1.942, 8.041], [3.491, 7.812, 10.188], [7.287, 9.142, 14.263], [4.881, 8.841, 12.039], [2.456, 6.672, 9.708], [9.875, 3.323, 15.436], [8.62, 5.064, 6.941], [3.021, 6.167, 8.247], [1.99, 0.463, 11.476], [10.018, 4.469, 10.783], [5.017, 7.873, 10.805], [7.741, 10.288, 15.317], [6.826, 1.163, 15.292], [6.295, 5.597, 18.409], [4.683, 5.338, 18.418], [2.45, 4.68, 6.038], [6.457, 4.384, 8.27], [3.416, 8.642, 6.502], [3.221, 0.674, 7.681], [8.354, 5.936, 9.407], [1.993, 8.897, 7.298], [6.089, 3.212, 7.218], [5.785, 4.026, 12.853], [8.752, 9.887, 7.563], [2.376, 6.126, 6.732], [6.188, 8.374, 8.053], [5.011, 3.895, 6.215], [3.833, 1.76, 10.161], [4.351, 3.48, 13.421], [2.778, 1.81, 11.399], [9.232, 0.253, 6.264], [8.977, 5.729, 10.887], [2.104, 5.6, 12.719], [0.744, 7.982, 7.824], [3.233, 3.182, 8.034], [9.786, 8.64, 7.736], [1.078, 7.532, 9.376], [7.53, 5.58, 8.057], [8.826, 3.444, 6.842], [0.48, 1.343, 7.881], [0.002, 1.269, 6.321], [3.533, 9.895, 5.472], [2.133, 5.785, 11.046], [3.462, 3.5, 6.434], [7.404, 2.807, 6.371], [4.726, 8.61, 7.435], [8.807, 0.345, 8.882], [3.287, 2.171, 5.527], [8.543, 5.41, 14.695], [3.953, 1.818, 8.582], [9.272, 0.212, 15.284], [2.821, 0.724, 6.074], [1.736, 3.074, 11.347], [9.991, 2.781, 5.914], [7.737, 5.291, 11.876], [9.069, 2.975, 8.384], [6.224, 5.58, 12.38], [6.768, 6.92, 7.635], [9.789, 1.638, 8.941], [0.836, 6.633, 6.894], [0.334, 3.368, 14.123], [7.237, 9.408, 7.389], [5.384, 6.298, 11.173], [10.168, 1.826, 10.466], [3.404, 4.758, 13.208], [3.229, 7.18, 5.821], [1.272, 0.677, 5.56], [9.614, 7.009, 11.607], [9.978, 2.794, 12.845], [6.037, 8.43, 9.663], [7.068, 4.98, 17.104], [9.298, 10.304, 18.644], [1.128, 9.214, 16.735], [10.268, 5.442, 24.479], [2.211, 5.448, 24.518], [7.779, 3.699, 22.71], [4.911, 0.197, 20.438], [1.063, 0.192, 24.099], [1.86, 3.448, 17.24], [10.306, 3.691, 22.522], [2.212, 8.941, 24.518], [6.224, 1.928, 19.992], [5.013, 5.454, 24.46], [10.333, 10.467, 20.336], [3.644, 8.946, 22.984], [7.931, 2.912, 19.551], [0.445, 4.114, 20.434], [3.814, 9.003, 20.904], [5.014, 1.953, 24.462], [3.31, 7.873, 15.844], [10.305, 7.193, 22.522], [5.054, 7.198, 22.502], [9.27, 5.379, 20.928], [7.324, 9.649, 16.816], [8.896, 5.449, 23.006], [1.15, 5.996, 20.062], [8.896, 1.949, 23.006], [1.064, 7.194, 24.101], [7.782, 7.201, 22.711], [6.304, 0.202, 24.094], [5.013, 8.951, 24.458], [10.018, 7.209, 20.392], [1.065, 3.693, 24.101], [2.525, 0.194, 22.7], [5.053, 3.697, 22.506], [6.636, 4.55, 19.701], [1.016, 8.677, 20.374], [3.145, 7.804, 18.483], [6.306, 3.7, 24.093], [9.666, 7.507, 15.7], [6.351, 9.943, 19.272], [7.453, 5.451, 24.523], [3.821, 1.916, 20.828], [2.528, 3.697, 22.704], [10.269, 8.95, 24.478], [3.031, 9.351, 17.231], [0.064, 8.549, 13.616], [2.215, 1.943, 24.518], [6.192, 6.541, 13.661], [6.306, 7.201, 24.091], [3.862, 0.239, 18.652], [2.279, 0.951, 16.698], [1.184, 7.92, 15.234], [2.627, 2.098, 18.51], [9.162, 1.868, 20.821], [3.645, 1.946, 22.986], [7.456, 1.953, 24.528], [7.778, 0.203, 22.712], [4.602, 3.813, 20.131], [7.453, 8.952, 24.524], [3.644, 5.448, 22.986], [7.853, 8.789, 18.593], [2.525, 7.196, 22.699], [8.896, 8.952, 23.005], [8.861, 8.902, 20.791], [7.776, 2.241, 17.675], [1.05, 1.098, 19.28], [5.052, 0.199, 22.505], [10.273, 1.943, 24.475], [10.304, 0.19, 22.519], [2.789, 7.334, 20.28], [3.06, 1.118, 14.879], [9.806, 3.74, 18.88], [9.746, 5.539, 16.91], [2.273, 7.078, 13.34], [3.24, 5.011, 16.594], [3.776, 5.561, 20.886], [1.434, 8.89, 11.934], [1.307, 6.076, 16.076], [4.866, 8.54, 14.258], [2.318, 3.623, 19.843], [4.516, 2.812, 18.194], [9.32, 7.303, 18.556], [3.782, 2.101, 12.711], [5.894, 1.017, 17.501], [10.339, 1.178, 16.945], [7.386, 3.559, 15.245], [4.495, 10.406, 15.987], [8.694, 7.305, 13.823], [1.594, 2.408, 14.408], [0.852, 4.826, 13.446], [2.611, 9.923, 14.053], [6.662, 7.139, 18.634]]}, "structure_after_r2SCAN": {"cell_angstrom": [10.5, 10.5, 30.0], "elements": "Si O O O O O Si O O O O O Si Si O Si O O O Si O O O Si O Si Si Si O O Si Si O Si Si Si O O O Si Si O Si O O Si O O O O O Si O Si O O O O Si O Si O Si O O O O O O O O O O O O O O O Hf Hf O O O O O Hf Hf Hf Hf O O O O O O O Hf O Hf Hf O Hf O Hf Hf O O O O O Hf O O O O O O Hf O O O Hf O O Hf Hf O Hf O O Hf O Hf Hf O Hf O O O O O O Hf Hf O Pm O Pm O Pm O Pm O O O O Ce Pm Pm O Ce O O O O", "tags": "110111110011111110000100100001110110001000001000001010101010001011100111111222121221212111212211212222212221112112122112121111122212212211122211111111111111111111111", "positions_angstrom": [[0.263, 3.142, 11.314], [4.562, 3.184, 15.013], [5.498, 1.942, 8.041], [3.577, 7.83, 10.168], [7.88, 9.561, 14.152], [4.865, 8.88, 12.028], [2.477, 6.726, 9.691], [10.23, 3.571, 15.416], [8.62, 5.064, 6.941], [3.021, 6.167, 8.247], [2.137, 0.685, 11.741], [10.181, 4.513, 10.706], [5.101, 7.877, 10.812], [8.434, 10.641, 15.243], [7.489, 1.518, 15.242], [6.922, 5.8, 18.204], [5.34, 5.414, 18.189], [2.45, 4.68, 6.038], [6.457, 4.384, 8.27], [3.416, 8.642, 6.502], [3.221, 0.674, 7.681], [8.405, 5.942, 9.362], [1.993, 8.897, 7.298], [6.089, 3.212, 7.218], [6.089, 4.323, 13.249], [8.752, 9.887, 7.563], [2.376, 6.126, 6.732], [6.188, 8.374, 8.053], [5.011, 3.895, 6.215], [3.908, 1.733, 10.156], [4.619, 3.608, 13.458], [2.977, 1.962, 11.469], [9.232, 0.253, 6.264], [9.044, 5.679, 10.826], [2.38, 5.67, 12.656], [0.744, 7.982, 7.824], [3.233, 3.182, 8.034], [9.786, 8.64, 7.736], [1.112, 7.568, 9.367], [7.53, 5.58, 8.057], [8.826, 3.444, 6.842], [0.48, 1.343, 7.881], [0.002, 1.269, 6.321], [3.533, 9.895, 5.472], [2.209, 5.858, 11.023], [3.462, 3.5, 6.434], [7.404, 2.807, 6.371], [4.726, 8.61, 7.435], [8.807, 0.345, 8.882], [3.287, 2.171, 5.527], [9.018, 5.687, 14.514], [3.953, 1.818, 8.582], [9.956, 0.56, 15.321], [2.821, 0.724, 6.074], [1.908, 3.182, 11.264], [9.991, 2.781, 5.914], [7.815, 5.064, 11.718], [9.069, 2.975, 8.384], [6.523, 5.753, 12.402], [6.768, 6.92, 7.635], [9.789, 1.638, 8.941], [0.836, 6.633, 6.894], [0.66, 3.464, 14.076], [7.237, 9.408, 7.389], [5.528, 6.35, 11.233], [10.258, 1.877, 10.439], [3.672, 4.75, 12.9], [3.229, 7.18, 5.821], [1.272, 0.677, 5.56], [9.546, 6.999, 11.558], [10.233, 2.91, 12.84], [6.088, 8.462, 9.667], [7.721, 5.105, 16.94], [10.074, 10.441, 18.453], [1.877, 8.96, 16.769], [10.959, 5.573, 24.303], [2.902, 5.578, 24.342], [8.47, 3.83, 22.534], [5.597, 0.328, 20.288], [1.754, 0.323, 23.923], [2.282, 3.192, 17.132], [10.997, 3.822, 22.346], [2.904, 9.072, 24.342], [6.776, 2.238, 19.866], [5.704, 5.584, 24.284], [11.006, 10.567, 20.186], [4.335, 9.077, 22.808], [8.545, 3.172, 19.516], [1.158, 4.179, 20.192], [4.498, 9.146, 20.739], [5.706, 2.084, 24.286], [4.109, 7.948, 15.655], [10.996, 7.324, 22.346], [5.745, 7.329, 22.326], [9.967, 5.446, 20.728], [7.947, 9.93, 16.696], [9.587, 5.58, 22.83], [1.832, 6.105, 19.921], [9.587, 2.08, 22.83], [1.755, 7.325, 23.925], [8.472, 7.332, 22.535], [6.995, 0.332, 23.918], [5.704, 9.082, 24.282], [10.695, 7.305, 20.207], [1.756, 3.824, 23.925], [3.216, 0.324, 22.524], [5.744, 3.828, 22.33], [7.28, 4.84, 19.545], [1.681, 8.825, 20.174], [3.94, 7.801, 18.373], [6.997, 3.831, 23.917], [10.255, 7.7, 15.606], [7.121, 10.197, 19.175], [8.144, 5.582, 24.347], [4.392, 2.018, 20.597], [3.219, 3.828, 22.528], [10.96, 9.08, 24.302], [3.733, 9.297, 17.099], [0.692, 8.571, 13.453], [2.906, 2.074, 24.342], [6.729, 6.943, 13.454], [6.997, 7.332, 23.915], [4.546, 0.293, 18.523], [2.69, 0.81, 16.782], [1.774, 7.878, 15.165], [3.271, 2.015, 18.494], [9.711, 2.026, 20.686], [4.336, 2.077, 22.81], [8.147, 2.084, 24.352], [8.469, 0.334, 22.536], [5.243, 3.969, 19.901], [8.144, 9.083, 24.348], [4.335, 5.579, 22.81], [8.553, 9.003, 18.431], [3.216, 7.327, 22.523], [9.587, 9.083, 22.829], [9.536, 9.026, 20.613], [8.45, 2.359, 17.709], [1.571, 1.593, 19.451], [5.743, 0.33, 22.329], [10.964, 2.074, 24.299], [10.995, 0.32, 22.343], [3.469, 7.452, 20.156], [3.384, 1.244, 14.998], [10.449, 3.903, 18.656], [10.148, 5.769, 16.704], [2.75, 7.069, 13.331], [3.617, 4.868, 16.762], [4.47, 5.712, 20.721], [2.358, 9.104, 12.099], [1.846, 6.053, 16.05], [5.527, 8.903, 14.208], [3.112, 3.892, 19.464], [5.081, 2.891, 17.92], [9.912, 7.397, 18.414], [4.145, 2.26, 12.645], [6.539, 1.237, 17.366], [10.826, 1.783, 17.025], [7.876, 3.88, 14.997], [5.079, 10.666, 15.857], [9.235, 7.644, 13.686], [1.873, 2.459, 14.393], [1.164, 4.921, 13.444], [3.2, 10.018, 14.076], [7.263, 7.368, 18.305]]}, "notes_on_the_results": {"known_limit": "Where our DFT code holds a lanthanide's 4f shell in the core, it uses pslibrary's PAW files with an added f projector. That projector was set by agreement with VASP, so a repeat in VASP isn't wholly independent. "}, "run_times": ["melt and quench of 2 cells with the learned potential PET-MAD, 64 runs (165 atoms): 2,588 to 6,067 s each on 4 vCPUs (AMD EPYC, Intel Xeon).", "r²SCAN relaxation in our DFT code, 128 runs (165 atoms): 529 to 2,604 s each on 16 vCPUs (AMD EPYC, Intel Xeon).", "HSE06 single point in our DFT code, 4 runs (165 atoms): 817 to 1,322 s each on 16 vCPUs (AMD EPYC, Intel Xeon)."]}